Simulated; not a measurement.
{"material": "amorphous Ga₀.₇Ti₀.₃O₁N₀.₄₃ on monolayer MoS₂", "family": "amorphous insulators on monolayer channels", "design": {"channel": "MoS2", "host": "Ga", "guest": "Ti", "share": 0.3, "nitrogen": 0.3}, "what": "one periodic stack of amorphous Ga₀.₇Ti₀.₃O₁N₀.₄₃ and monolayer MoS₂, with two interfaces", "formula": "Ga38Mo12Ti16H8N24O57S24", "method": "A stack is periodic, with one perfect trigonal prismatic sheet of 12 formula units between the two faces of a film of the insulator. The film was melted and quenched alone by the learned potential PET-MAD, with every mass set to 25 u, and four hydrogens on each face, which extra anions balance (two H₂O in an oxide). Restraints kept it within 21 Å, the anions apart, and each hydrogen on an anion near its face. That potential, with D3's dispersion, laid the sheet on the film and set the stack's height. Then r²SCAN+rVV10 relaxed its atoms for up to about eight steps at Γ, and r²SCAN at one other k-point lined up the sheet and the film's middle by the potentials at their atoms. The insulator's edges are medians over 6 cells of the glass alone, which PET-MAD quenched and r²SCAN relaxed. They are from PBE0 with 1/ε∞ of exact exchange, in one snapshot of PET-MAD's zero-point and 300 K vibrations. The sheet is cut from the 2H crystal, as r²SCAN+rVV10 relaxes that. Its edges are the free sheet's in HSE06, each moved as spin–orbit coupling moves r²SCAN's. The code is our DFT code, but for the crystal, the spin–orbit shifts and the glass's ε∞, which are VASP's.", "check_against_measurements": {"summary": "This method failed its check, against 20 barriers for holes by photoemission on MoS₂ and WS₂ of one or more layers. A change of insulator was 1.31 eV off (root mean square), where 0.5 was allowed and predicting no change gives 1.28. The values were 1.0 eV off, and the worst, one each of TiO₂ and ZnO, 2.5 eV. Three changes of channel on silica were 0.95 eV off, against 0.57. Six conduction edges by internal photoemission were from 0.4 eV too low to 1.4 eV too high. These figures are from before hydrogen was tethered to the anions in the melt. The channel's gap, which the barrier for electrons subtracts, is unchecked, as are the density, the permittivity and the bonds.", "properties": {}}, "caveats": ["The barriers rest on the dipoles of the film's faces, which the potential and the assumed amount of hydrogen set, and the standard errors leave that out. The potential feels no long-range field, and nothing keeps a film unpolarised. So a stack's barriers are for the film's middle, between faces whose own can differ by 2 eV. An insulator that is grown on a sheet may meet it quite differently, and its screening of the sheet's gap isn't included.", "A stack has a gap if r²SCAN gives it over 0.3 eV at its one k-point. The others are averaged in, and the mean is unsound if they are the majority.", "By our own rule, a cell is partly crystallised if its cations' strongest Bragg peak is over half a perfect crystal's. Glassy ones have 0.15 to 0.4 of it, and some lie between.", "The hybrid's gaps of these glasses can miss those of real films by about 2 eV either way. Silica's is 9.9 eV against a measured 8.9 (Afanas'ev and Stesmans, 2000).", "The quick quench leaves defects in some films, such as molecules of water, or silicon with under four anions."], "this_stack": {"electron_barrier_ev": 0.691, "hole_barrier_ev": 1.371, "r2scan_gap_at_one_k_point_ev": 1.534}, "mean_of_all_stacks": {"electron_barrier_ev": 0.887, "hole_barrier_ev": 1.184, "percent_with_a_gap": 87.5}, "partly_crystallised": false, "strongest_bragg_peak_of_the_cations": 0.4, "closest_pair_across_without_hydrogen": {"atoms": "S–Ga", "angstrom": 2.68}, "hydrogens_on_no_anion": 0, "oxygens_with_two_or_more_hydrogens": 0, "quench_ps": 15.6, "structure_from_learned_potential": {"lattice_angstrom": [[11.0, 0.0, 0.0], [-5.5, 9.526, 0.0], [0.0, 0.0, 25.133]], "sites_fractional": [["Mo", 0.1726, 0.705, 0.0583], ["S", 0.842, 0.3747, 0.9969], ["S", 0.8401, 0.3741, 0.1211], ["Mo", 0.3404, 0.0423, 0.0581], ["S", 0.0061, 0.7063, 0.9969], ["S", 0.0056, 0.7062, 0.12], ["Mo", 0.1731, 0.2071, 0.059], ["S", 0.8407, 0.874, 0.9971], ["S", 0.8391, 0.8729, 0.1207], ["Mo", 0.3406, 0.5403, 0.0583], ["S", 0.0069, 0.2103, 0.9982], ["S", 0.0074, 0.2079, 0.1214], ["Mo", 0.5089, 0.8736, 0.058], ["S", 0.1733, 0.5392, 0.9965], ["S", 0.1755, 0.5409, 0.1209], ["Mo", 0.5072, 0.3735, 0.0581], ["S", 0.1717, 0.0395, 0.9973], ["S", 0.1729, 0.0405, 0.1205], ["Mo", 0.6729, 0.706, 0.0582], ["S", 0.3394, 0.3729, 0.9966], ["S", 0.3415, 0.3745, 0.1203], ["Mo", 0.8411, 0.0415, 0.059], ["S", 0.5067, 0.7063, 0.9959], ["S", 0.5071, 0.7068, 0.1201], ["Mo", 0.6748, 0.2092, 0.0585], ["S", 0.3407, 0.8738, 0.9963], ["S", 0.3415, 0.875, 0.1184], ["Mo", 0.8395, 0.539, 0.0587], ["S", 0.508, 0.2078, 0.9962], ["S", 0.5074, 0.2084, 0.1199], ["Mo", 0.0062, 0.8734, 0.0589], ["S", 0.6741, 0.5396, 0.9965], ["S", 0.6723, 0.5394, 0.1203], ["Mo", 0.0074, 0.3752, 0.0596], ["S", 0.6755, 0.043, 0.997], ["S", 0.6744, 0.0419, 0.1199], ["N", 0.559, 0.3444, 0.8208], ["N", 0.3791, 0.7217, 0.8193], ["O", 0.9124, 0.5172, 0.8285], ["O", 0.9485, 0.2272, 0.3135], ["O", 0.4259, 0.9621, 0.4177], ["Ga", 0.1128, 0.9395, 0.7522], ["N", 0.2891, 0.3896, 0.8148], ["O", 0.4074, 0.3748, 0.4518], ["O", 0.5605, 0.3529, 0.5672], ["O", 0.1564, 0.3916, 0.4344], ["Ga", 0.9661, 0.6115, 0.3716], ["Ga", 0.8614, 0.1683, 0.6377], ["Ga", 0.8009, 0.1067, 0.363], ["Ga", 0.4036, 0.1565, 0.8291], ["Ga", 0.7616, 0.7258, 0.7585], ["Ti", 0.3477, 0.8533, 0.7824], ["O", 0.0916, 0.4229, 0.8649], ["Ga", 0.3149, 0.1449, 0.2708], ["N", 0.642, 0.744, 0.3028], ["Ti", 0.8136, 0.0623, 0.8669], ["O", 0.1718, 0.7428, 0.2267], ["O", 0.9606, 0.1993, 0.8038], ["Ga", 0.4294, 0.8137, 0.4604], ["O", 0.2807, 0.2346, 0.6089], ["N", 0.0884, 0.4932, 0.7569], ["O", 0.3419, 0.8482, 0.3026], ["Ti", 0.6268, 0.2597, 0.6137], ["Ga", 0.006, 0.6143, 0.7659], ["Ga", 0.9878, 0.9526, 0.38], ["O", 0.303, 0.4242, 0.3549], ["Ga", 0.1734, 0.6086, 0.2734], ["Ti", 0.9119, 0.3563, 0.8252], ["Ti", 0.7758, 0.9679, 0.4684], ["O", 0.069, 0.6737, 0.6529], ["O", 0.8346, 0.2908, 0.382], ["O", 0.6399, 0.3093, 0.679], ["O", 0.4093, 0.1332, 0.3281], ["O", 0.4231, 0.7096, 0.3665], ["O", 0.2601, 0.6445, 0.454], ["Ga", 0.491, 0.474, 0.8101], ["Ga", 0.5731, 0.8016, 0.836], ["O", 0.412, 0.5897, 0.5491], ["Ga", 0.0278, 0.1413, 0.2737], ["Ga", 0.1192, 0.1291, 0.6517], ["N", 0.7746, 0.057, 0.6965], ["O", 0.3098, 0.1315, 0.8906], ["Ti", 0.8997, 0.9243, 0.5614], ["N", 0.1001, 0.5669, 0.3463], ["N", 0.2179, 0.239, 0.2594], ["Ga", 0.595, 0.9584, 0.5691], ["Ga", 0.9029, 0.0696, 0.7497], ["O", 0.8011, 0.2224, 0.876], ["O", 0.7656, 0.1261, 0.4663], ["Ga", 0.3055, 0.4107, 0.5899], ["N", 0.4581, 0.9293, 0.5204], ["O", 0.9908, 0.3605, 0.6424], ["O", 0.8112, 0.5875, 0.7429], ["O", 0.6255, 0.2683, 0.4672], ["Ga", 0.7846, 0.6292, 0.4394], ["N", 0.1507, 0.8017, 0.7721], ["O", 0.37, 0.1495, 0.5029], ["Ti", 0.3181, 0.1049, 0.5716], ["O", 0.109, 0.9646, 0.677], ["O", 0.9408, 0.97, 0.4926], ["O", 0.6641, 0.6048, 0.3836], ["O", 0.627, 0.7299, 0.7108], ["Ga", 0.6893, 0.5792, 0.3097], ["Ga", 0.6272, 0.7611, 0.38], ["Ti", 0.4521, 0.9991, 0.3448], ["O", 0.8239, 0.5092, 0.3188], ["Ga", 0.3425, 0.666, 0.6048], ["N", 0.6302, 0.0254, 0.3255], ["Ga", 0.4823, 0.0783, 0.4786], ["O", 0.4686, 0.0334, 0.8147], ["N", 0.7082, 0.9767, 0.7988], ["O", 0.0056, 0.455, 0.2479], ["O", 0.7482, 0.2437, 0.2469], ["Ga", 0.2296, 0.5351, 0.8126], ["Ga", 0.2821, 0.2854, 0.7499], ["N", 0.4802, 0.4204, 0.7337], ["O", 0.6756, 0.8989, 0.8964], ["O", 0.8829, 0.7546, 0.5921], ["O", 0.8468, 0.0261, 0.2377], ["N", 0.0025, 0.0952, 0.8867], ["N", 0.6798, 0.5811, 0.5044], ["N", 0.5901, 0.7892, 0.453], ["O", 0.167, 0.3477, 0.5403], ["O", 0.603, 0.5703, 0.6226], ["O", 0.1692, 0.5953, 0.5675], ["Ti", 0.2518, 0.3002, 0.4126], ["O", 0.5195, 0.4403, 0.2745], ["N", 0.3117, 0.5153, 0.6536], ["Ga", 0.8152, 0.8598, 0.2699], ["Ti", 0.1478, 0.4751, 0.5037], ["Ga", 0.0034, 0.5195, 0.6103], ["O", 0.9914, 0.9639, 0.3042], ["N", 0.1125, 0.2281, 0.7103], ["Ti", 0.2486, 0.5604, 0.3853], ["O", 0.4497, 0.0975, 0.6105], ["Ga", 0.3615, 0.904, 0.2246], ["Ga", 0.537, 0.3672, 0.4938], ["O", 0.147, 0.1166, 0.3975], ["Ga", 0.5871, 0.6909, 0.5162], ["Ga", 0.1275, 0.412, 0.6984], ["N", 0.3325, 0.5913, 0.2616], ["N", 0.7158, 0.8814, 0.5486], ["Ga", 0.6835, 0.0464, 0.2509], ["Ga", 0.0617, 0.8205, 0.6279], ["Ti", 0.8153, 0.3202, 0.4517], ["O", 0.9534, 0.7683, 0.3988], ["Ga", 0.3282, 0.4257, 0.2798], ["N", 0.8183, 0.9562, 0.3932], ["Ti", 0.6333, 0.0752, 0.7657], ["O", 0.7134, 0.1461, 0.594], ["O", 0.8605, 0.5138, 0.4322], ["O", 0.9612, 0.401, 0.5004], ["Ga", 0.1214, 0.2678, 0.8552], ["Ga", 0.6582, 0.3905, 0.7483], ["Ga", 0.6009, 0.8801, 0.6909], ["O", 0.2617, 0.115, 0.7753], ["N", 0.48, 0.9239, 0.7275], ["O", 0.5014, 0.829, 0.6244], ["O", 0.3399, 0.0535, 0.2178], ["Ga", 0.4953, 0.5507, 0.6833], ["N", 0.5248, 0.8886, 0.2238], ["O", 0.7445, 0.2761, 0.7699], ["O", 0.8126, 0.692, 0.2488], ["Ti", 0.7258, 0.5626, 0.5807], ["O", 0.9248, 0.9072, 0.7603], ["O", 0.8173, 0.4599, 0.5936], ["N", 0.6385, 0.6658, 0.8213], ["O", 0.9635, 0.0818, 0.6074], ["Ti", 0.4784, 0.7655, 0.2852], ["Ti", 0.8949, 0.3725, 0.301], ["O", 0.1426, 0.9528, 0.5739], ["H", 0.7795, 0.2853, 0.2118], ["H", 0.8994, 0.6909, 0.2445], ["H", 0.1258, 0.7025, 0.1931], ["H", 0.5427, 0.4477, 0.237], ["H", 0.0303, 0.0651, 0.9204], ["H", 0.6303, 0.3616, 0.8499], ["H", 0.6955, 0.6692, 0.8539], ["H", 0.2125, 0.065, 0.8855]]}, "structure_after_r2scan": {"lattice_angstrom": [[11.0, 0.0, 0.0], [-5.5, 9.526, 0.0], [0.0, 0.0, 25.133]], "sites_fractional": [["Mo", 0.1661, 0.7214, 0.0572], ["S", 0.8337, 0.3895, 0.9952], ["S", 0.8323, 0.3887, 0.1201], ["Mo", 0.3337, 0.0568, 0.0575], ["S", 0.9994, 0.7224, 0.9954], ["S", 0.9987, 0.7211, 0.1195], ["Mo", 0.1659, 0.2224, 0.0579], ["S", 0.8344, 0.8894, 0.9958], ["S", 0.8319, 0.8879, 0.1199], ["Mo", 0.3336, 0.5558, 0.057], ["S", 0.9998, 0.2244, 0.9962], ["S", 1.0, 0.2227, 0.1205], ["Mo", 0.5015, 0.8884, 0.0569], ["S", 0.1658, 0.5552, 0.995], ["S", 0.1677, 0.5554, 0.1195], ["Mo", 0.4996, 0.3885, 0.0567], ["S", 0.1657, 0.0551, 0.9964], ["S", 0.1669, 0.0565, 0.1201], ["Mo", 0.666, 0.7218, 0.057], ["S", 0.3318, 0.3879, 0.9947], ["S", 0.3342, 0.3897, 0.1194], ["Mo", 0.8339, 0.0563, 0.0578], ["S", 0.4998, 0.7216, 0.9943], ["S", 0.5, 0.7215, 0.1191], ["Mo", 0.6667, 0.2228, 0.0573], ["S", 0.3334, 0.8892, 0.9951], ["S", 0.3348, 0.8889, 0.1179], ["Mo", 0.8324, 0.5552, 0.0575], ["S", 0.5002, 0.2218, 0.9948], ["S", 0.5003, 0.2237, 0.1193], ["Mo", 0.9999, 0.8891, 0.0583], ["S", 0.6667, 0.5554, 0.9947], ["S", 0.6648, 0.5546, 0.1193], ["Mo", 0.9998, 0.3895, 0.0581], ["S", 0.6678, 0.0569, 0.9953], ["S", 0.6672, 0.0562, 0.1193], ["N", 0.5614, 0.3381, 0.821], ["N", 0.3822, 0.7168, 0.8189], ["O", 0.9153, 0.5125, 0.8284], ["O", 0.9489, 0.2261, 0.3132], ["O", 0.4323, 0.9613, 0.4177], ["Ga", 0.1152, 0.9335, 0.7519], ["N", 0.2907, 0.3837, 0.8149], ["O", 0.4073, 0.3738, 0.4531], ["O", 0.564, 0.3518, 0.5682], ["O", 0.1563, 0.3911, 0.4343], ["Ga", 0.9685, 0.6104, 0.3716], ["Ga", 0.8622, 0.1631, 0.6388], ["Ga", 0.8016, 0.1045, 0.3632], ["Ga", 0.4057, 0.1506, 0.8291], ["Ga", 0.7637, 0.7204, 0.7596], ["Ti", 0.3506, 0.8494, 0.7834], ["O", 0.0928, 0.4177, 0.8651], ["Ga", 0.3131, 0.1409, 0.2708], ["N", 0.6449, 0.7427, 0.3027], ["Ti", 0.8145, 0.0579, 0.8682], ["O", 0.1732, 0.7389, 0.2263], ["O", 0.9616, 0.1944, 0.8045], ["Ga", 0.4343, 0.8131, 0.4611], ["O", 0.2785, 0.2256, 0.6088], ["N", 0.0895, 0.4866, 0.7571], ["O", 0.3452, 0.8468, 0.3018], ["Ti", 0.6326, 0.2582, 0.6136], ["Ga", 0.0088, 0.609, 0.7653], ["Ga", 0.9882, 0.9507, 0.3803], ["O", 0.3046, 0.4235, 0.3558], ["Ga", 0.1737, 0.607, 0.2747], ["Ti", 0.9142, 0.3515, 0.8254], ["Ti", 0.7782, 0.9666, 0.4694], ["O", 0.0652, 0.665, 0.6547], ["O", 0.8342, 0.2884, 0.3815], ["O", 0.6477, 0.3084, 0.6788], ["O", 0.41, 0.1292, 0.3274], ["O", 0.4265, 0.7092, 0.3658], ["O", 0.2665, 0.6425, 0.4551], ["Ga", 0.4933, 0.4679, 0.8104], ["Ga", 0.5765, 0.7967, 0.8367], ["O", 0.4139, 0.5836, 0.55], ["Ga", 0.028, 0.1398, 0.2736], ["Ga", 0.1188, 0.1223, 0.6526], ["N", 0.7762, 0.0521, 0.6977], ["O", 0.3124, 0.1246, 0.8908], ["Ti", 0.8956, 0.9184, 0.5624], ["N", 0.1062, 0.5701, 0.3477], ["N", 0.2183, 0.2374, 0.2597], ["Ga", 0.5953, 0.9554, 0.5705], ["Ga", 0.905, 0.0635, 0.7507], ["O", 0.8019, 0.217, 0.8765], ["O", 0.7717, 0.1264, 0.4663], ["Ga", 0.3052, 0.4028, 0.5904], ["N", 0.463, 0.9291, 0.5205], ["O", 0.9934, 0.3547, 0.6428], ["O", 0.813, 0.5824, 0.7432], ["O", 0.6299, 0.2682, 0.468], ["Ga", 0.7844, 0.6252, 0.4395], ["N", 0.155, 0.7967, 0.7716], ["O", 0.3749, 0.1494, 0.5034], ["Ti", 0.322, 0.0996, 0.5724], ["O", 0.1087, 0.9577, 0.6766], ["O", 0.9414, 0.9691, 0.4937], ["O", 0.6654, 0.6025, 0.3833], ["O", 0.6284, 0.7247, 0.7121], ["Ga", 0.6917, 0.578, 0.3098], ["Ga", 0.6303, 0.7601, 0.3802], ["Ti", 0.4539, 0.9964, 0.3447], ["O", 0.8256, 0.5069, 0.319], ["Ga", 0.3455, 0.6593, 0.6061], ["N", 0.632, 0.0243, 0.3247], ["Ga", 0.4861, 0.0778, 0.4788], ["O", 0.4726, 0.0282, 0.816], ["N", 0.7115, 0.9698, 0.7999], ["O", 0.0059, 0.4529, 0.2493], ["O", 0.7461, 0.2413, 0.2467], ["Ga", 0.232, 0.5292, 0.8124], ["Ga", 0.2841, 0.2794, 0.7503], ["N", 0.4826, 0.4137, 0.7341], ["O", 0.6749, 0.8969, 0.898], ["O", 0.8871, 0.7518, 0.5907], ["O", 0.8473, 0.0248, 0.2375], ["N", 0.0036, 0.0906, 0.887], ["N", 0.6813, 0.5776, 0.5043], ["N", 0.5923, 0.7854, 0.4531], ["O", 0.1685, 0.3428, 0.54], ["O", 0.6099, 0.5701, 0.6233], ["O", 0.1723, 0.5913, 0.5687], ["Ti", 0.2518, 0.2996, 0.4136], ["O", 0.5202, 0.4385, 0.2756], ["N", 0.3144, 0.5078, 0.6541], ["Ga", 0.817, 0.8582, 0.2693], ["Ti", 0.1507, 0.4727, 0.5046], ["Ga", 0.005, 0.5133, 0.6112], ["O", 0.9914, 0.9628, 0.3043], ["N", 0.1128, 0.221, 0.7113], ["Ti", 0.2531, 0.5616, 0.3862], ["O", 0.4561, 0.0956, 0.6108], ["Ga", 0.3617, 0.9016, 0.2239], ["Ga", 0.5359, 0.3625, 0.4949], ["O", 0.1462, 0.1166, 0.3977], ["Ga", 0.5867, 0.6847, 0.5157], ["Ga", 0.1299, 0.4053, 0.6991], ["N", 0.332, 0.5879, 0.2622], ["N", 0.7136, 0.8757, 0.5488], ["Ga", 0.6838, 0.0438, 0.2502], ["Ga", 0.0646, 0.814, 0.6277], ["Ti", 0.8186, 0.3204, 0.4518], ["O", 0.9528, 0.7666, 0.3982], ["Ga", 0.3286, 0.4231, 0.2809], ["N", 0.8186, 0.9539, 0.3934], ["Ti", 0.6366, 0.0701, 0.7672], ["O", 0.7176, 0.1428, 0.5939], ["O", 0.8633, 0.5122, 0.4319], ["O", 0.9642, 0.4004, 0.5006], ["Ga", 0.1221, 0.2621, 0.8551], ["Ga", 0.6609, 0.3854, 0.7488], ["Ga", 0.6033, 0.8753, 0.6917], ["O", 0.265, 0.1088, 0.7749], ["N", 0.4832, 0.9213, 0.7281], ["O", 0.5023, 0.8247, 0.6253], ["O", 0.3354, 0.0484, 0.2177], ["Ga", 0.4991, 0.5449, 0.6836], ["N", 0.5244, 0.8856, 0.2236], ["O", 0.7471, 0.2705, 0.7698], ["O", 0.8147, 0.6909, 0.2486], ["Ti", 0.7291, 0.5589, 0.5806], ["O", 0.9275, 0.9012, 0.7609], ["O", 0.8208, 0.4556, 0.5921], ["N", 0.6409, 0.66, 0.8226], ["O", 0.9631, 0.0745, 0.6079], ["Ti", 0.4802, 0.7609, 0.2846], ["Ti", 0.8909, 0.3673, 0.3008], ["O", 0.1556, 0.9405, 0.5734], ["H", 0.7753, 0.2849, 0.2118], ["H", 0.9005, 0.6894, 0.242], ["H", 0.1268, 0.6948, 0.1932], ["H", 0.5424, 0.4403, 0.2382], ["H", 0.0308, 0.055, 0.9195], ["H", 0.6319, 0.3553, 0.8505], ["H", 0.6978, 0.6617, 0.8551], ["H", 0.2132, 0.0619, 0.8854]]}, "definitions": "The barrier for holes is the channel's valence edge less the insulator's, and that for electrons is the insulator's conduction edge less the channel's. By our own rule, the glass's valence edge passes over one filled level for every 20 anions, which in oxides usually puts it 0.2 to 0.7 eV under the highest, and with nitrogen can put it further. Its conduction edge passes over up to as many empty levels that are spread over fewer than ten atoms.", "run_times": ["r²SCAN and HSE06 on the channel in our DFT code, 2 runs (3 to 12 atoms): 8 to 30 s each on 16 vCPUs (AMD EPYC, Intel Xeon).", "melt, quench and vibrations of the glass with PET-MAD, 6 runs (122 atoms): 1,941 to 3,144 s each on 4 vCPUs (AMD EPYC).", "r²SCAN relaxation of the glass in our DFT code, 6 runs (122 atoms): 311 to 630 s each on 16 vCPUs (AMD EPYC, Intel Xeon).", "levels of the glass in our DFT code, once with HSE06 and twice with dielectric-dependent PBE0, 6 runs (122 atoms): 480 to 1,030 s each on 16 vCPUs (AMD EPYC, Intel Xeon).", "melt and quench of the film with PET-MAD, 16 runs (143 atoms): 1,013 to 3,450 s each on 4 vCPUs (AMD EPYC, Intel Xeon).", "relaxation of the sheet on the film with PET-MAD and D3, 16 runs (179 atoms): 455 to 919 s each on 4 vCPUs (AMD EPYC).", "r²SCAN+rVV10 relaxation of the stack in our DFT code, 16 runs (179 atoms): 74 to 144 s each on 16 vCPUs (AMD EPYC, Intel Xeon)."]}